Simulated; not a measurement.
{"formula": "Gd2GeO5", "space_group": "Pnma", "property": "refractive index and optical absorption", "method": {"name": "r²SCAN by independent particles, moved to HSE06's gap, without excitons, local fields, phonons or spin–orbit coupling", "program": "dft", "known_error": "We have no test on magnets, and in our tests on 54 other crystals with direct gaps over 1.2 eV, it missed the refractive index measured below the gap by 3% on average."}, "notes": ["In a magnet one shift for all transitions is crude, and those within an ion's own shell, which colour many such crystals, are missing. r²SCAN misplaces the f levels of Gd, so the transitions from or to them are unreliable.", "The remaining notes are on the crystal's structure and ground state.", "The gap in r²SCAN is typically 20 to 30% too narrow, by our tests.", "r²SCAN can choose the wrong magnetic order, or give one to a crystal that really has none."], "caution": "The crystal's structure or ground state is in some doubt; see the notes after the results.", "structure": {"cell": {"a": 10.435, "b": 3.758, "c": 11.086}, "sites": [["Gd", "4c", 0.1028, 0.25, 0.2181], ["Gd", "4c", 0.1368, 0.25, 0.5555], ["Ge", "4c", 0.1816, 0.25, 0.8754], ["O", "4c", 0.0186, 0.25, 0.841], ["O", "4c", 0.2232, 0.25, 0.033], ["O", "4c", 0.2652, 0.25, 0.7313], ["O", "4c", 0.268, 0.25, 0.3779], ["O", "4c", 0.4905, 0.25, 0.104]], "relaxed_in": "r²SCAN", "starting_structure": "a guess, made by putting other elements into another crystal's structure, and relaxing or resizing it with learned potentials"}, "values": {"refractive_index_at_long_wavelengths": 1.92, "electronic_permittivity": 3.68, "refractive_index_at_589_nm": 1.95, "refractive_index_at_589_nm_by_polarisation": {"along a": 1.94, "along b": 1.96, "along c": 1.95}, "birefringence_at_long_wavelengths": 0.017, "birefringence_at_589_nm": 0.019, "abbe_number": 46, "onset_of_direct_absorption_at_1_per_μm_eV": 5.61, "onset_above_band_gap_eV": 0.47, "onset_of_direct_absorption_at_10_per_μm_eV": 6.15, "direct_absorption_at_589_nm_per_μm": 0, "efficiency_of_an_ideal_solar_cell_0.5_μm_thick_by_direct_absorption_percent": 0.0}, "measured": ["Measured on Gd2GeO5 (P21/c): refractive index 1.941."], "ground_state": {"method": "r²SCAN", "program": "dft", "energy_above_hull_meV_per_atom": 7, "magnetic_order": "ferrimagnetic", "kind_of_order_is_decided_in_this_method": false}, "notes_on_the_results": {"notes": ["Every transition is moved up by 1.20 eV, which makes the least direct gap 5.48 eV, as in HSE06. The band gap in HSE06 is 5.14 eV, and without phonons nothing is absorbed between the two.", "The transition across r²SCAN's least direct gap, at Γ, is allowed: its Kane energy 2|p|²/m is 1.50 eV, as a mean over polarisations (0.07 along a, 3.8 along b and 0.62 along c). That is summed over the 2 transitions within about 0.03 eV of the lowest. Another strong transition lies only 0.10 eV higher, and isn't counted.", "Some polarisation reaches 1 per μm at 5.53 eV, and at 5.70 eV all of them do, a spread of 0.17 eV. By axis, it is first reached at 5.70 eV along a, 5.53 eV along b and 5.65 eV along c.", "Up to 12 eV, the mean ε₂, smoothed, has a peak of 4.5 at 8.8 eV.", "The onsets share the error of HSE06's gap. In our tests on crystals other than halides to which it gave 4 to 6 eV, HSE06 missed 14 measured band gaps by 0.4 eV on average, nearly always too narrow, and 28 edges of absorption by as much, either way.", "The remaining notes are on the crystal's structure and ground state.", "The crystal lies 7 meV per atom above another structure of this formula, one from the Materials Project in space group P2_1/c.", "The magnetic order is undecided, since the lowest states are too close to rank with confidence.", "The gap depends on the order: in r²SCAN and on the same k-points, another state, with opposed spins and no net moment, has a gap that is 0.06 eV wider."]}, "run_times": {"this_property": ["HSE06 single point with band energies (32 atoms, 12 k-points, bands at 6 k-points, spin-polarised): 3.4 min on 16 vCPUs (AMD EPYC).", "r²SCAN single point with independent-particle optics, 2 runs (32 atoms, 96 k-points, spin-polarised): 5.0 min (1 k-point for the optics, 151 empty bands) and 60 min (190 empty bands) on 16 vCPUs (AMD EPYC).", "Together these used 18 vCPU-hours."]}}